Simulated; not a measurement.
{"series": "The ions of Co(acac)ₙ, in the gas", "what_changes": "the number of acac ligands, n", "about": "These values are gathered from the members' own records, and the series may have further members that aren't given here. A pair of members is compared in the methods that have both. The methods disagree on it if two put it in opposite orders, each by more than any stated margin, and it's otherwise too close to tell if one is within that margin. Signs are counted likewise. A percentage is null where the mean size is within the margin. Agreement between methods doesn't show that they're right.", "quantities": [{"quantity": "the vertical ionisation energy, in eV", "methods_and_checks": ["Single points in PySCF, in a triple-zeta basis with diffuse functions (quadruple zeta for CCSD(T)), on ωB97X-D3(BJ) structures, with a shared spin–orbit shift and, unless the value is vertical, zero-point energy. A member may never have been made. The check that follows covers only the members that are marked as within it. On 24 measured vertical ionisation energies of transition metals' compounds (d⁰ and d¹⁰ halides and oxides, metallocenes and two carbonyls), ωB97M-V is off by a mean of 0.22 eV (2.3%), which passes the limit of 5% that was set beforehand, as do its trends."], "members": [{"member": "Co(acac)", "note": "In the reference determinant of B2GP-PLYP-D3(BJ), Co(acac) is a mixture of spins (⟨S²⟩ is 2.86, against 2.00 for a pure triplet), which makes B2GP-PLYP-D3(BJ) less sure. In B2GP-PLYP-D3(BJ), Co(acac) slid away from the electronic state that it started in.", "ωB97M-V": 6.76, "PBE0-D3(BJ)": 6.62, "r²SCAN-D4": 6.8, "B2GP-PLYP-D3(BJ)": 6.32, "CCSD(T)": 6.72}, {"member": "Co(acac)2", "note": "In ωB97M-V, Co(acac)2⁺ at the neutral's structure is a mixture of spins (⟨S²⟩ is 2.89, against 2.00 for a pure triplet), and no energy is corrected for that.", "ωB97M-V": 8.32, "PBE0-D3(BJ)": 7.98, "r²SCAN-D4": 7.51, "B2GP-PLYP-D3(BJ)": 8.45}, {"member": "Co(acac)3", "ωB97M-V": 7.94, "PBE0-D3(BJ)": 7.57, "r²SCAN-D4": 7.03, "B2GP-PLYP-D3(BJ)": 8.0}], "agreement": {"margin": 0.05, "all methods": {"on_each_member's_sign": {"agree": 3, "disagree": 0}, "on_each_pair's_order": {"agree": 3, "disagree": 0}}, "PBE0-D3(BJ) against ωB97M-V": {"on_each_member's_sign": {"agree": 3, "disagree": 0}, "on_each_pair's_order": {"agree": 3, "disagree": 0}, "mean_difference": -0.283, "mean_absolute_difference_as_percent_of_the_mean_size": 3.7, "mean_absolute_difference_in_changes_between_members_as_percent_of_their_mean_size": 14.7}, "r²SCAN-D4 against ωB97M-V": {"on_each_member's_sign": {"agree": 3, "disagree": 0}, "on_each_pair's_order": {"agree": 3, "disagree": 0}, "mean_difference": -0.56, "mean_absolute_difference_as_percent_of_the_mean_size": 7.6, "mean_absolute_difference_in_changes_between_members_as_percent_of_their_mean_size": 60.9}, "B2GP-PLYP-D3(BJ) against ωB97M-V": {"on_each_member's_sign": {"agree": 3, "disagree": 0}, "on_each_pair's_order": {"agree": 3, "disagree": 0}, "mean_difference": -0.0833, "mean_absolute_difference_as_percent_of_the_mean_size": 2.7, "mean_absolute_difference_in_changes_between_members_as_percent_of_their_mean_size": 36.5}}}, {"quantity": "the adiabatic ionisation energy, in eV", "methods_and_checks": ["Single points in PySCF, in a triple-zeta basis with diffuse functions (quadruple zeta for CCSD(T)), on ωB97X-D3(BJ) structures, with a shared spin–orbit shift and, unless the value is vertical, zero-point energy. A member may never have been made. Each ion has the lowest form that any start reached. Other isomers weren't searched for, and may lie lower. The check that follows covers only the members that are marked as within it. On 23 measured adiabatic ionisation energies of transition metals' compounds (small oxides, carbonyls, Cp compounds and three monofluorides), ωB97M-V is off by a mean of 0.22 eV (2.9%), which passes the limit of 5% that was set beforehand, as do its trends."], "members": [{"member": "Co(acac)", "note": "In the reference determinant of B2GP-PLYP-D3(BJ), Co(acac) is a mixture of spins (⟨S²⟩ is 2.86, against 2.00 for a pure triplet), which makes B2GP-PLYP-D3(BJ) less sure. In B2GP-PLYP-D3(BJ), Co(acac) slid away from the electronic state that it started in.", "ωB97M-V": 6.58, "PBE0-D3(BJ)": 6.45, "r²SCAN-D4": 6.61, "B2GP-PLYP-D3(BJ)": 6.15, "CCSD(T)": 6.52}, {"member": "Co(acac)2", "ωB97M-V": 7.75, "PBE0-D3(BJ)": 7.4, "r²SCAN-D4": 6.88, "B2GP-PLYP-D3(BJ)": 7.84}, {"member": "Co(acac)3", "note": "In r²SCAN-D4 the adiabatic ionisation energy is above the vertical one, by up to 0.14 eV in electronic energy, which a method's own lowest structures and states couldn't give. These are single points on ωB97X-D3(BJ)'s, so at least one of the two values is poor there. In the reference determinant of B2GP-PLYP-D3(BJ), Co(acac)3⁺ is a mixture of spins (⟨S²⟩ is 0.97, against 0.75 for a pure doublet), which makes B2GP-PLYP-D3(BJ) less sure.", "ωB97M-V": 7.51, "PBE0-D3(BJ)": 7.43, "r²SCAN-D4": 7.14, "B2GP-PLYP-D3(BJ)": 7.62}], "agreement": {"margin": 0.05, "all methods": {"on_each_member's_sign": {"agree": 3, "disagree": 0}, "on_each_pair's_order": {"agree": 2, "disagree": 1}}, "PBE0-D3(BJ) against ωB97M-V": {"on_each_member's_sign": {"agree": 3, "disagree": 0}, "on_each_pair's_order": {"agree": 2, "disagree": 0, "too_close_to_tell": 1}, "mean_difference": -0.187, "mean_absolute_difference_as_percent_of_the_mean_size": 2.6, "mean_absolute_difference_in_changes_between_members_as_percent_of_their_mean_size": 23.1}, "r²SCAN-D4 against ωB97M-V": {"on_each_member's_sign": {"agree": 3, "disagree": 0}, "on_each_pair's_order": {"agree": 2, "disagree": 1}, "mean_difference": -0.403, "mean_absolute_difference_as_percent_of_the_mean_size": 5.8, "mean_absolute_difference_in_changes_between_members_as_percent_of_their_mean_size": 76.9}, "B2GP-PLYP-D3(BJ) against ωB97M-V": {"on_each_member's_sign": {"agree": 3, "disagree": 0}, "on_each_pair's_order": {"agree": 3, "disagree": 0}, "mean_difference": -0.0767, "mean_absolute_difference_as_percent_of_the_mean_size": 2.9, "mean_absolute_difference_in_changes_between_members_as_percent_of_their_mean_size": 46.2}}}, {"quantity": "the adiabatic electron affinity, in eV", "methods_and_checks": ["Single points in PySCF, in a triple-zeta basis with diffuse functions (quadruple zeta for CCSD(T)), on ωB97X-D3(BJ) structures, with a shared spin–orbit shift and, unless the value is vertical, zero-point energy. A member may never have been made. Each ion has the lowest form that any start reached. Other isomers weren't searched for, and may lie lower. The check that follows covers only the members that are marked as within it. On 36 measured adiabatic electron affinities of transition metals' compounds (mostly oxides and carbonyls, with only two halides), ωB97M-V is off by a mean of 0.20 eV (9.8%), which passes the limit of 12% that was set beforehand, as do its trends."], "members": [{"member": "Co(acac)", "note": "In B2GP-PLYP-D3(BJ) the adiabatic affinity is above the vertical detachment energy, by up to 0.29 eV in electronic energy, which a method's own lowest structures and states couldn't give. These are single points on ωB97X-D3(BJ)'s, so at least one of the two values is poor there. In the reference determinant of B2GP-PLYP-D3(BJ), Co(acac) is a mixture of spins (⟨S²⟩ is 2.86, against 2.00 for a pure triplet), which makes B2GP-PLYP-D3(BJ) less sure. Its own record has more doubts.", "ωB97M-V": 0.34, "PBE0-D3(BJ)": 0.46, "r²SCAN-D4": 0.59, "B2GP-PLYP-D3(BJ)": 0.61, "CCSD(T)": 0.46}, {"member": "Co(acac)2", "note": "The methods disagree on the spin of Co(acac)2⁻: the quintet is lower in B2GP-PLYP-D3(BJ), by up to 0.75 eV. The relaxed Co(acac)2⁻ is taken as the triplet in every method. The methods disagree on the spin of Co(acac)2⁻: the singlet is lower in B2GP-PLYP-D3(BJ), by up to 1.13 eV. The relaxed Co(acac)2⁻ is taken as the triplet in every method. Its own record has more doubts.", "ωB97M-V": 0.07, "PBE0-D3(BJ)": 0.11, "r²SCAN-D4": 0.45}, {"member": "Co(acac)3", "ωB97M-V": 2.2, "PBE0-D3(BJ)": 2.22, "r²SCAN-D4": 1.33, "B2GP-PLYP-D3(BJ)": 2.49}]}, {"quantity": "the peak of the total cross section for ionisation by electrons, in Å²", "methods_and_checks": ["The binary-encounter-Bethe (BEB) model, on PySCF's Hartree–Fock orbitals with its threshold moved to DFT's ionisation energy, or on G₀W₀'s levels from ωB97X-D3(BJ). Both have core potentials beyond Ne. On 1 measured peak cross section of a transition metal's compound, BEB on Hartree–Fock's levels is off by 0.30 Å² (2.0%), but that is too few to judge."], "members": [{"member": "Co(acac)", "note": "Hartree–Fock settled in another electronic state than DFT's, so the sum on its levels is rougher than usual. In the reference determinant of B2GP-PLYP-D3(BJ), Co(acac) is a mixture of spins (⟨S²⟩ is 2.86, against 2.00 for a pure triplet), which makes B2GP-PLYP-D3(BJ) less sure. Its own record has more doubts.", "BEB on Hartree–Fock's levels": 15.9}, {"member": "Co(acac)2", "BEB on Hartree–Fock's levels": 29.6, "BEB on G₀W₀'s levels": 34.9}, {"member": "Co(acac)3", "BEB on Hartree–Fock's levels": 44.4, "BEB on G₀W₀'s levels": 52.7}], "agreement": {"BEB on G₀W₀'s levels against BEB on Hartree–Fock's levels": {"on_each_member's_sign": {"agree": 2, "disagree": 0}, "on_each_pair's_order": {"agree": 1, "disagree": 0}, "mean_difference": 6.8, "mean_absolute_difference_as_percent_of_the_mean_size": 18.4, "mean_absolute_difference_in_changes_between_members_as_percent_of_their_mean_size": 20.3}}}, {"quantity": "the mean static electronic polarisability, in Å³", "methods_and_checks": ["ωB97M-V without its VV10 term, in PySCF, with all electrons in x2c-TZVPPall and diffuse functions. The polarisability is the electronic part alone, from the dipole in small static fields. The check that follows covers only the members that are marked as within it. On 16 measured polarisabilities (of hydrides, halides, three metallocenes and OsO4), ωB97M-V is off by a mean of 0.31 Å³ (3.6%), which passes the limit of 6% that was set beforehand, as do its trends."], "members": [{"member": "Co(acac)", "note": "It has no value, since the dipole didn't change linearly with the field. In the reference determinant of B2GP-PLYP-D3(BJ), Co(acac) is a mixture of spins (⟨S²⟩ is 2.86, against 2.00 for a pure triplet), which makes B2GP-PLYP-D3(BJ) less sure. In B2GP-PLYP-D3(BJ), Co(acac) slid away from the electronic state that it started in."}, {"member": "Co(acac)2", "ωB97M-V": 24.9}, {"member": "Co(acac)3", "ωB97M-V": 36.4}]}]}